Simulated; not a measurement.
{"formula": "NH4CoPO4·H2O", "space_group": "Pnma", "property": "relaxed structure and formation energy", "method": {"name": "r²SCAN+U+rVV10 (U = 2.3 eV on Co)", "program": "dft", "known_error": "On oxides and halides with a U in our tests, it missed measured formation enthalpies by 0.03 eV per atom and volumes by 2% on average. Its competing phases and elements may have used one too. Put on one zero, their energies agreed within 0.13 meV per atom in nine of ten, but about one magnetic run in fifty ended in another state."}, "notes": ["A learned potential took the relaxation's first steps, and DFT finished it. No distortion of lower symmetry was looked for, except any that an order of spins or orbitals brings, so the crystal may be unstable against one.", "The hull is built from a list of measured and predicted phases of these elements, in the same method. Most of those were relaxed by a learned potential and then loosely by DFT, which in a few left the potential's cell as it was.", "The energies of the metals with a U, and of O₂, F₂ and Cl₂, each have a shift that is fitted to measured formation enthalpies.", "The formation energy leaves out zero-point energy, which matters with so much hydrogen, and in our tests those of compounds rich in N–H bonds lay 0.06 to 0.19 eV per atom below their measured enthalpies.", "A label such as H1 counts that element's sites, in the structure's order.", "The formation energy is relative to N₂ molecules, H₂ molecules, Co's fitted energy, black P (measured enthalpies usually start from red P or else from white P, which lies higher) and O₂'s fitted energy.", "In our tests on oxides, the gap in r²SCAN with a U missed measured ones by 0.5 eV on average, and was about as often too wide as too narrow.", "r²SCAN+U+rVV10 can choose the wrong magnetic order, or give one to a crystal that really has none."], "caution": "Some of these results are doubtful; see the notes after them.", "structure": {"cell": {"a": 17.42, "b": 5.594, "c": 4.752}, "sites": [["N", "4c", 0.014, 0.25, 0.2434], ["H", "4c", 0.4778, 0.25, 0.4315], ["H", "4c", 0.4818, 0.25, 0.071], ["H", "8d", 0.0472, 0.0982, 0.2408], ["H", "8d", 0.155, 0.1111, 0.8164], ["Co", "4c", 0.2371, 0.25, 0.3897], ["P", "4c", 0.3467, 0.25, 0.817], ["O", "4c", 0.1474, 0.25, 0.6947], ["O", "4c", 0.333, 0.25, 0.1319], ["O", "4c", 0.4335, 0.25, 0.7567], ["O", "8d", 0.1914, 0.5302, 0.1692]], "relaxed_in": "r²SCAN+U+rVV10 (U = 2.3 eV on Co)", "before_relaxation": {"source": "a calculated one from the Materials Project", "space_group": "Pnma", "cell": {"a": 17.825, "b": 5.657, "c": 4.837}, "sites": [["N", "4c", 0.0137, 0.25, 0.2416], ["H", "4c", 0.4789, 0.25, 0.4344], ["H", "4c", 0.4806, 0.25, 0.078], ["H", "8d", 0.0466, 0.0992, 0.2425], ["H", "8d", 0.1513, 0.1109, 0.8006], ["Co", "4c", 0.2387, 0.25, 0.385], ["P", "4c", 0.3461, 0.25, 0.82], ["O", "4c", 0.1448, 0.25, 0.6809], ["O", "4c", 0.3343, 0.25, 0.1324], ["O", "4c", 0.4318, 0.25, 0.7568], ["O", "8d", 0.193, 0.532, 0.1749]]}}, "values": {"formation_energy_eV_per_atom": -1.338, "energy_above_hull_meV_per_atom": 0, "band_gap_eV": 3.43, "gap_is_direct": true, "least_direct_gap_eV": 3.43, "density_g_per_cm3": 2.72, "volume_Å3_per_atom": 8.27, "magnetic_order": "antiferromagnetic", "kind_of_order_is_decided_in_this_method": true, "net_moment_μB_per_formula_unit": 0.0, "dimensions_of_bonding": 2, "is_polar": false, "nearest_neighbours_Å": {"H–O": 0.98, "N–H": 1.03, "P–O": 1.52, "Co–O": 2.05}, "neighbours": {"N": "4 H (2 at 1.03, 1 at 1.04 and 1 at 1.05 Å)", "H1 and H2": "1 N at 1.04 to 1.05 Å, facing 1 O at 1.71 to 1.73 Å (N–H···O 169 to 177°)", "H3": "1 N at 1.03 Å, facing 1 O at 1.98 Å (N–H···O 155°)", "H4": "1 O at 0.98 Å, facing 1 O at 1.96 Å (O–H···O 151°)", "Co": "6 O at 2.05 to 2.20 Å [CoO₆ octahedron, angles 68 to 100°]", "P": "4 O (1 at 1.52, 1 at 1.54 and 2 at 1.56 Å)", "O1": "2 H at 0.98 Å (105° apart) and 1 Co at 2.13 Å", "O2": "1 P at 1.52 Å and 1 Co at 2.07 Å (P–O–Co 135°)", "O3": "1 P at 1.54 Å", "O4": "1 P at 1.56 Å and 2 Co at 2.05 and 2.20 Å"}, "shortest_distances_of_other_pairs_Å": {"Co–Co": 3.7}, "lowest_mixture_of_other_formulas": [{"formula": "(NH4)7(HPO4)2(PO4)", "space_group": "P2_1", "share_of_atoms": 0.516, "formation_energy_eV_per_atom": -1.059, "structure_is_from": "the Materials Project"}, {"formula": "Co3(PO4)2·4H2O", "space_group": "P2_1/c", "share_of_atoms": 0.248, "formation_energy_eV_per_atom": -1.589, "structure_is_by_analogy": true}, {"formula": "Co2(PO4)(OH)", "space_group": "Pnnm", "share_of_atoms": 0.179, "formation_energy_eV_per_atom": -1.787, "structure_is_from": "the Materials Project"}, {"formula": "NH4CoPO4·6H2O", "space_group": "Pmn2_1", "share_of_atoms": 0.058, "formation_energy_eV_per_atom": -1.21, "structure_is_from": "the Materials Project"}], "energy_above_that_mixture_meV_per_atom": -9}, "measured": ["Measured on NH4CoPO4(H2O) (orthorhombic, Pmn21): density 2.66 g/cm³.", "Measured on CoPH6NO5 (Pmn21): volume 8.44 Å³/atom (293 K, diffraction)."], "notes_on_the_results": {"notes": ["Through its 6 O, Co shares an edge with 1 P, and corners with 4 Co (Co–O–Co 121°) and 3 P. Through its 4 O, P shares an edge with 1 Co, and corners with 3 Co. That count leaves out N.", "The strongest bonds, judged by their lengths, form layers and separate NH₄ groups, and the shortest contact between those is H–O at 1.71 Å. Between atoms other than H it is N–O at 2.76 Å.", "Another structure of this formula, a measured one (COD 2008122) in space group Pmn2_1, is level with the crystal, and has nearly the same volume.", "The relaxed crystal is itself among the listed phases, one from the Materials Project, and the Materials Project or the COD lists a sample in its space group.", "Occupations of the d shells' natural orbitals, out of 1 for each spin, with U = 2.3 eV on Co: Co, majority 1.00 × 4, 0.99 and minority 1.00 × 2, 0.10 × 2, 0.04.", "The electrons with a U may settle in several states, and this is the lowest that a search found in this cell.", "The band gap is direct, at Γ. The conduction bands are as low at the zone-boundary point k = (0, 0, 0.5), to within 0.01 eV. Here k is in the reciprocal axes of the conventional cell."]}, "run_times": {"relaxation_and_ground_state": ["The learned potential PET-OMat, first guess at the structure, which DFT may not use (56 atoms): 18 s on 4 vCPUs (AMD EPYC).", "r²SCAN+U+rVV10 single point, 17 runs (spin-polarised): from 14 s (56 atoms, 12 k-points, light settings) to 36 s (112 atoms, 12 k-points, light settings) on 16 vCPUs, summing to 6.0 min.", "r²SCAN+U+rVV10 single point (56 atoms, 18 k-points, light settings): 17 s on 4 vCPUs (AMD EPYC).", "r²SCAN+U+rVV10 search for the lowest filling of the orbitals, 2 runs (56 atoms, 9 k-points, spin-polarised, light settings): 26 s to 2.5 min each on 16 vCPUs (AMD EPYC).", "r²SCAN+U+rVV10 relaxation, 3 runs (56 atoms, spin-polarised): from 43 s (100 k-points, 2 steps) to 2.2 min (100 k-points, 5 steps) on 16 vCPUs (AMD EPYC), summing to 3.8 min.", "r²SCAN+U+rVV10 single point with band energies, 2 runs (56 atoms, 100 k-points, spin-polarised): 76 s (bands at 16 k-points) and 83 s (bands at 43 k-points) on 16 vCPUs (AMD EPYC).", "Together these used 4.2 vCPU-hours."]}}